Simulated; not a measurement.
{"formula": "Y4As3S", "space_group": "I4/mmm", "property": "optical response and colour of a metal", "method": {"name": "r²SCAN", "program": "dft", "known_error": "In our tests on 21 metals, its reflectance near 633 nm missed the measured one by 4 percentage points in the median, but by 19 to 28 in copper, TiN and AuAl₂, and in an earlier test by 38 in VN."}, "notes": ["The spectrum is that of independent particles, without local fields or spin–orbit coupling. The free electrons' damping isn't calculated, but taken as 0.1 eV. The transitions between bands are smeared by 0.1 eV, and their lifetimes, which would smooth peaks and dips, are left out.", "A reflectance is a flat surface's at normal incidence, and the colour is that of its mirror reflection in daylight. They and ε are means over polarisations. The film is free-standing and has that mean ε, and the sunlight is AM1.5G. The sphere is far smaller than the wavelength, and a value for a range is a mean over photon energy.", "The lowest plasmon is taken as the first energy at which ε₁ rises through zero with an ε₂ under 2, or under 5 if that zero is sharp. The strongest peak of energy loss can lie far higher."], "structure": {"cell": {"a": 5.756, "c": 11.497}, "sites": [["Y", "4c", 0, 0.5, 0], ["Y", "4e", 0, 0, 0.2497], ["As", "2a", 0, 0, 0], ["As", "4d", 0, 0.5, 0.25], ["S", "2b", 0, 0, 0.5]], "relaxed_in": "r²SCAN", "starting_structure": "a calculated one from the Alexandria database"}, "values": {"unscreened_plasma_energy_of_free_electrons_eV": 3.79, "least_unscreened_plasma_energy_over_polarisations_eV": 3.65, "polarisation_of_plasmon_and_onset": "none, as they are those of the mean ε", "lowest_plasmon_eV": 1.21, "interband_onset_eV": null, "width_of_clear_window_above_plasmon_eV": 0.28, "reflectance_percent": {"450 nm": 32, "550 nm": 31, "633 nm": 28, "650 nm": 28}, "permittivity_at_633_nm": {"ε1": 8.0, "ε2": 5.0}, "interband_ε2": {"0.5 eV": 6.0, "0.75 eV": 1.6, "1 eV": 0.67, "1.25 eV": 0.42, "1.5 eV": 1.1, "2 eV": 4.9, "3 eV": 8.0, "5 eV": 8.6}, "colour_CIELAB": {"L*": 62, "a*": -2, "b*": -3, "C*": 4}, "sunlight_absorbed_by_an_opaque_piece_percent": 63, "daylight_through_a_10_nm_film_percent": 51, "width_of_hyperbolic_range_eV": 0.0, "absorption_of_a_small_sphere_in_water_um2_per_um3": {"400 to 700 nm": 9.9, "700 to 1350 nm": 14}, "mean_interband_ε2_from_800_to_2500_nm": 1.3}, "ground_state": {"method": "r²SCAN", "program": "dft", "energy_above_hull_meV_per_atom": 0, "magnetic_order": "none"}, "notes_on_the_results": {"notes": ["The free electrons' plasma energy is 3.79 eV (3.9 across c and 3.7 along c). With the transitions between bands, the lowest plasmon lies at 1.21 eV, where the mean ε₁ rises through zero and ε₂, with the free electrons' part, is 1.2. By axis, the lowest plasmons are: 1.20 eV across c and 1.23 eV along c.", "Up to 8 eV, the mean ε₂ of the transitions between bands has a local peak of 9.0 at 4.9 eV. It is already over 1 at 0.3 eV, the lowest energy that is looked at, so no onset is given. But it falls under 1 higher up. Counting only energies below 5 eV, it stays there longest from 0.88 eV, and that stretch ends at 1.49 eV. It stays under 1 from the plasmon up to 1.49 eV, which is a clear window of 0.28 eV.", "Between 0.5 and 5 eV, a small sphere of it in water absorbs with its most prominent peak at 1.08 eV, where its cross-section for each volume is 65 μm² per μm³ and ε is −3.1 + 1.6i for the polarisation that absorbs most. The sphere's plasmon needs ε₁ near −3.5 and a small ε₂.", "From 6.62 eV to 6.87 eV, ε₁ is negative for one polarisation and positive for another, and that is the widest of several such stretches. But to count as hyperbolic it has to be larger in size than ε₂ in both, and no such range is 0.05 eV wide. Within that stretch it comes nearest at 6.76 eV, where ε is 0.15 + 6.8i across c and −1.1 + 6.7i along c."]}, "run_times": {"this_property": ["r²SCAN single point with independent-particle optics (8 atoms, 392 k-points, 196-point k-mesh for the optics, 125 bands, k·p interpolation between the k-points): 53 s on 4 vCPUs (AMD EPYC)."]}}